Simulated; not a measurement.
{"conductor": "Cu (fcc)", "boundary": "Σ11 (332)[1-10] symmetric tilt boundary", "disorientation_deg": 50.5, "guest": "Zn", "series": ["The resistance that guests add to the Σ11 (332)[1-10] symmetric tilt boundary of Cu (fcc)", "The resistance that Zn adds to conductors' grain boundaries"], "method": "Landauer transmission at zero bias between two semi-infinite perfect crystals, from plane-wave PAW DFT in our DFT code, in r²SCAN, PBEsol and LAK (the meta-GGA of Lebeda, Aschebrock and Kümmel), all on one structure. The junction's potential comes from a slab of 142 atoms, with about 15 Å or more of each crystal, k-points that span 38 Å or more, a Gaussian smearing of 0.1 eV and no search for lower electronic states. Each crystal's potential comes from a bulk run of its own. The plane waves fade out smoothly around 450 eV in r²SCAN, 360 eV in PBEsol and 570 eV in LAK. The conductance per area, G, is averaged over the electrons' energies at 300 K, with the atoms at rest, and is summed over 1,175 inequivalent k-points in r²SCAN, which the program refined. With G₁ and G₂ the perfect crystals' ballistic conductances, the specific resistance is 1/G − (1/G₁ + 1/G₂)/2, a formula that takes the arriving electrons' directions to be randomised. 1 fΩ m² is 10⁻¹⁵ Ω m². Those sizes and methods are of the cell with 3.34 guests per nm². The clean boundary has the same cutoffs, in its own repeat.", "structure_found_by": "The clean boundary is flat, ordered and at 0 K. 1,352 trials on interatomic potentials, ranked by the learned potential PET-MAD, proposed its forms. r²SCAN relaxed the best in a periodic bicrystal, whose boundaries are about 12 Å apart, and this is the lowest that ended soundly, or the simplest that ties with it. It was then set between two perfect crystals at r²SCAN's lattice, which were held at the offset of that bicrystal's grains, and r²SCAN relaxed the 25 Å between them again, in a slab with about 7 Å or more of each. At 0.83 guests per nm², a learned potential proposed the guest's sites, r²SCAN relaxed 7 of them, and the lowest sound one was taken. Each denser cell starts from that site in a smaller repeat, with no new search, so it needn't be the lowest form at its coverage, and whether it would form wasn't calculated. Every cell was relaxed as a bicrystal with guests at one of its two boundaries, whose grains could part and slide, and then between perfect crystals as the clean one was. The guests are an ordered array, and not a random one. The dilute guest had no moment over 0.1 μB, so no cell has spin.", "tests": "On 15 ordered grain boundaries in 11 conductors, 25 Å of each crystal in the slab changed the resistance by at most 0.5%. Relaxing a region about 10 Å thicker around each of those boundaries changed its resistance by at most 2%. As a second code, SIESTA with TBtrans repeated 200 of our smaller ordered boundaries in PBEsol, on the same structures and by the same formula. Of those, 95 had a guest, and 183 were drawn at random. It gave no result on 2 more. Our DFT code's whole resistance differed from SIESTA's by a median 1.3%, and by at most 20%. In seven null tests, in which the guest was the host's own atom in a shaken supercell, the resistance came within 1.5% of the clean boundary's, and our margin for a real change is twice that. Without the refined run, what the guests add in the main method moved by a median 0.2% of the clean boundary's resistance, and by at most 3%, in 51 cells of 19 cases. A null test at copper's coherent twin was then 3.6% off, so without that run the margin is 7% at a boundary that reflects under a tenth.", "lab_check": "We found no usable measurement of what a known amount of an impurity adds to a boundary's resistance. On elemental metals' clean boundaries this method missed its lab check, as in earlier studies, since real polycrystals resisted up to several times as much.", "the_dilute_site": {"about": "In r²SCAN, PBEsol and RPBE, on r²SCAN's structures, scaled to each method's lattice, at a fixed length and at 0 K. A negative energy favours the boundary over the guest's lowest site in the bulk. In 20 tests, twice the area moved such an energy by about 0.04 eV on average (3 to 6% of the mean size), and by 0.2 eV at most. The lab check above isn't of these energies.", "sort": "in place of Cu", "distance_from_the_boundary's_plane_A": 1.45, "segregation_energy_eV": {"r²SCAN": -0.13, "PBEsol": -0.14, "RPBE": -0.12}}, "by_coverage": [{"guests_per_nm2": 0.83, "guests'_spacing_along_their_rows_and_between_those_A": [10.1, 11.9], "doubts": ["Some of these results are doubtful; see the notes after them."], "results": {"r²SCAN": {"specific_resistance_fOhm_m2": 0.177, "conductance_per_fOhm_m2": 0.9353, "perfect_crystal's_ballistic_conductance_per_fOhm_m2": 1.12, "percent_of_channels_reflected": 16.6, "program's_estimate_of_the_k_sum's_error_in_the_conductance_percent": 0.5}, "PBEsol": {"specific_resistance_fOhm_m2": 0.177, "conductance_per_fOhm_m2": 0.9362, "perfect_crystal's_ballistic_conductance_per_fOhm_m2": 1.12, "percent_of_channels_reflected": 16.5, "program's_estimate_of_the_k_sum's_error_in_the_conductance_percent": 0.5}, "LAK": {"specific_resistance_fOhm_m2": 0.182, "conductance_per_fOhm_m2": 0.9308, "perfect_crystal's_ballistic_conductance_per_fOhm_m2": 1.12, "percent_of_channels_reflected": 16.9, "program's_estimate_of_the_k_sum's_error_in_the_conductance_percent": 0.5}}, "clean_boundary's_specific_resistance_fOhm_m2": {"r²SCAN": 0.183, "PBEsol": 0.182, "LAK": 0.187}, "added_resistance_fOhm_m2": {"r²SCAN": -0.005, "PBEsol": -0.005, "LAK": -0.005}, "added_as_percent_of_the_clean": {"r²SCAN": -3, "PBEsol": -3, "LAK": -3}, "agreement": "The change is within our margin of 3% in every method.", "in_r²SCAN": {"guest's_neighbours_within_1.25_times_its_shortest_bonds_A": {"Cu": [2.52, 2.52, 2.54, 2.54, 2.6, 2.6, 2.6, 2.6, 2.72, 2.72, 2.81, 2.98]}, "widening_over_the_clean_boundary_A": 0.01, "grains'_slide_from_the_start_A": 0.0, "largest_change_in_a_distance_under_3.5_A_from_the_start_A": 0.02, "guest's_Bader_charge_e": 0.27}, "notes_on_the_results": {"doubts": ["In r²SCAN and PBEsol and LAK this cell or the clean one lacks the second, refined self-consistent run, so their difference is less sure."]}}, {"guests_per_nm2": 3.34, "guests'_spacing_along_their_rows_and_between_those_A": [2.5, 11.8], "doubts": ["Some of these results are doubtful; see the notes after them."], "results": {"r²SCAN": {"specific_resistance_fOhm_m2": 0.186, "conductance_per_fOhm_m2": 0.9282, "perfect_crystal's_ballistic_conductance_per_fOhm_m2": 1.12, "percent_of_channels_reflected": 17.3, "program's_estimate_of_the_k_sum's_error_in_the_conductance_percent": 0.3}, "PBEsol": {"specific_resistance_fOhm_m2": 0.184, "conductance_per_fOhm_m2": 0.9297, "perfect_crystal's_ballistic_conductance_per_fOhm_m2": 1.12, "percent_of_channels_reflected": 17.1, "program's_estimate_of_the_k_sum's_error_in_the_conductance_percent": 0.3}, "LAK": {"specific_resistance_fOhm_m2": 0.191, "conductance_per_fOhm_m2": 0.9227, "perfect_crystal's_ballistic_conductance_per_fOhm_m2": 1.12, "percent_of_channels_reflected": 17.7, "program's_estimate_of_the_k_sum's_error_in_the_conductance_percent": 0.3}}, "clean_boundary's_specific_resistance_fOhm_m2": {"r²SCAN": 0.183, "PBEsol": 0.182, "LAK": 0.187}, "added_resistance_fOhm_m2": {"r²SCAN": 0.004, "PBEsol": 0.003, "LAK": 0.005}, "added_as_percent_of_the_clean": {"r²SCAN": 2, "PBEsol": 1, "LAK": 3}, "agreement": "The change is within our margin of 3% in every method.", "in_r²SCAN": {"guest's_neighbours_within_1.25_times_its_shortest_bonds_A": {"Zn": [2.53, 2.53], "Cu": [2.54, 2.54, 2.61, 2.61, 2.62, 2.62, 2.74, 2.74, 2.84, 2.98]}, "widening_over_the_clean_boundary_A": 0.05, "grains'_slide_from_the_start_A": 0.04, "largest_change_in_a_distance_under_3.5_A_from_the_start_A": 0.07, "guest's_Bader_charge_e": 0.21}, "notes_on_the_results": {"doubts": ["In r²SCAN and PBEsol and LAK this cell or the clean one lacks the second, refined self-consistent run, so their difference is less sure."]}}], "the_boundary": {"about": "In r²SCAN, for the clean boundary in the periodic bicrystal. A bond joins atoms within 3.05 Å. An atom is disturbed if its neighbours lie, as a root mean square, over a tenth of the shortest bond from their places in either grain.", "lattice_constants_A": [3.576, 3.576, 3.576], "energy_J_m2": 0.771, "excess_volume_A3_per_A2": 0.24, "repeat's_area_A2": 30.0, "the_boundary's_plane_is": "a glide plane", "disturbed_atoms_per_nm2": 40.0, "net_bonds_missing_per_nm2": 13.3, "shortest_distances_A": {"bicrystal": {"Cu–Cu": 2.35}, "bulk": {"Cu–Cu": 2.53}}}, "structure_at_3.34_guests_per_nm2": {"guest's_place_among_the_atoms_between_counted_from_0": 27, "repeat_in_the_plane_A": [[2.5284, 0.0, 0.0], [0.0, 11.8591, 0.0]], "lower_crystal": {"fills_the_heights_below_A": -0.259, "vectors_A": [[-2.5284, 0.0, 0.0], [0.0, -11.8591, 0.0], [1.2642, 2.1562, 0.3812]], "atoms_A": [["Cu", 0.001, 8.892, 6.03]]}, "atoms_between_A": [["Cu", 0.001, 9.972, -0.07], ["Cu", 1.265, 0.266, 0.315], ["Cu", 0.0, 2.419, 0.696], ["Cu", 1.265, 4.58, 1.071], ["Cu", 0.0, 6.741, 1.453], ["Cu", 1.265, 8.899, 1.835], ["Cu", 0.0, 11.05, 2.229], ["Cu", 1.264, 1.338, 2.612], ["Cu", 0.0, 3.5, 2.975], ["Cu", 1.265, 5.664, 3.352], ["Cu", 0.0, 7.827, 3.737], ["Cu", 1.264, 9.977, 4.134], ["Cu", 0.0, 0.257, 4.537], ["Cu", 1.264, 2.42, 4.884], ["Cu", 0.0, 4.583, 5.247], ["Cu", 1.264, 6.751, 5.63], ["Cu", 0.0, 8.913, 6.035], ["Cu", 1.264, 11.036, 6.471], ["Cu", 0.0, 1.345, 6.806], ["Cu", 1.264, 3.502, 7.151], ["Cu", 0.0, 5.659, 7.514], ["Cu", 1.264, 7.847, 7.902], ["Cu", 0.0, 9.948, 8.42], ["Cu", 1.264, 0.286, 8.727], ["Cu", 0.0, 2.459, 9.074], ["Cu", 1.264, 4.571, 9.428], ["Cu", 0.0, 6.783, 9.73], ["Zn", 1.264, 8.817, 10.572], ["Cu", 0.0, 11.097, 10.633], ["Cu", 1.264, 1.507, 10.985], ["Cu", 0.0, 3.583, 11.498], ["Cu", 1.264, 5.752, 11.535], ["Cu", 1.264, 11.717, 12.662], ["Cu", 0.0, 9.546, 12.754], ["Cu", 1.264, 7.434, 13.207], ["Cu", 0.0, 5.17, 13.561], ["Cu", 1.264, 2.948, 13.679], ["Cu", 0.0, 0.921, 14.438], ["Cu", 1.264, 10.56, 14.78], ["Cu", 0.0, 8.427, 15.11], ["Cu", 1.264, 6.243, 15.457], ["Cu", 0.0, 4.037, 15.751], ["Cu", 1.264, 1.958, 16.266], ["Cu", 0.0, 11.641, 16.672], ["Cu", 1.264, 9.473, 17.035], ["Cu", 0.0, 7.311, 17.371], ["Cu", 1.264, 5.138, 17.702], ["Cu", 0.0, 3.017, 18.142], ["Cu", 1.264, 0.863, 18.551], ["Cu", 0.0, 10.553, 18.933], ["Cu", 1.265, 8.385, 19.294], ["Cu", 0.0, 6.222, 19.638], ["Cu", 1.265, 4.083, 20.042], ["Cu", 0.0, 1.934, 20.445], ["Cu", 1.265, 11.631, 20.828], ["Cu", 0.001, 9.465, 21.202], ["Cu", 1.265, 7.302, 21.566], ["Cu", 0.001, 5.156, 21.948], ["Cu", 1.265, 3.005, 22.344], ["Cu", 0.001, 0.845, 22.728], ["Cu", 1.265, 10.542, 23.107], ["Cu", 0.001, 8.382, 23.482], ["Cu", 1.265, 6.228, 23.864], ["Cu", 0.001, 4.076, 24.248]], "upper_crystal": {"fills_the_heights_above_A": 24.438, "vectors_A": [[2.5284, 0.0, 0.0], [0.0, 11.8591, 0.0], [-1.2642, -2.1562, 0.3812]], "atoms_A": [["Cu", 0.001, 2.996, 18.149]]}}, "run_times": ["r²SCAN relaxation between two leads, in our DFT code (100 atoms): 18 s on one H200.", "r²SCAN relaxation of a bicrystal and its third vector, in our DFT code, 2 runs (248 atoms): 211 to 257 s each on 32 vCPUs (AMD EPYC, Intel Xeon).", "r²SCAN relaxation between two leads, in our DFT code, in which at least one calculation stopped for want of memory: 483 s on 32 vCPUs (AMD EPYC).", "r²SCAN relaxation between two leads, in our DFT code (400 atoms): 56 s on one H100.", "r²SCAN transmission in our DFT code (568 atoms): 1,356 s on one H100.", "PBEsol transmission in our DFT code (568 atoms): 1,112 s on one H100.", "LAK transmission in our DFT code (568 atoms): 4,073 s on one H100.", "r²SCAN transmission in our DFT code, 2 runs (142 atoms): 569 to 2,617 s each on 32 vCPUs (AMD EPYC).", "PBEsol transmission in our DFT code, 2 runs (142 atoms): 1,236 to 2,695 s each on 32 vCPUs (AMD EPYC 9755, Intel Xeon).", "LAK transmission in our DFT code, 2 runs (142 atoms): 1,920 to 5,183 s each on 32 vCPUs (Intel Xeon).", "r²SCAN relaxation of a bicrystal and its third vector, in our DFT code, 2 runs (62 atoms): 48 to 63 s each on 16 vCPUs (AMD EPYC, Intel Xeon Platinum 8375C).", "r²SCAN relaxation between two leads, in our DFT code (100 atoms): 422 s on 32 vCPUs (Intel Xeon)."]}